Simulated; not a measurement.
{"formula": "Cu2SiS3", "space_group": "Cmc2_1", "property": "Seebeck coefficient against doping and temperature", "of": {"carriers": "electrons"}, "method": {"name": "Boltzmann equation at a constant relaxation time, on r²SCAN's bands with spin–orbit coupling", "program": "The DFT code and BoltzTraP2 26.3.1", "known_error": "In our only tests with gaps over 1 eV in r²SCAN, on three oxides and TiCoSb, whose gaps reach 2.2 eV, it fell short of all 14 measured coefficients, typically by a third."}, "notes": ["BoltzTraP2 interpolated the bands from 222 k-points that symmetry leaves distinct, and misses further points near the edges by about 1 meV.", "Each mass is that of one parabolic band with as many electrons and the same conductivity or Seebeck coefficient.", "The values without an axis are for grains of all orientations side by side.", "While one sign of carrier conducts, the coefficient depends on how the relaxation time changes with energy, and not on its length. The second set of values has scattering in proportion to the density of states, which in doped crystals missed measurements by more, nearly always falling short, and sometimes had the wrong sign.", "The highest power factor is sought among the dopings of 10¹⁷ to 10²¹ per cm³ that give the coefficient the carriers' own sign, and leave the Fermi level within 0.5 eV of the gap.", "Doping only moves the Fermi level in the static crystal's bands, which is crude at 10²¹ per cm³. Phonon drag and polarons are left out, and whether the crystal can be so doped or so heated isn't calculated.", "The remaining notes are on the crystal's structure and ground state.", "r²SCAN puts Cu's and Ag's filled d levels too high, so such a compound's gap is typically 0.6 to 1.1 eV too narrow, and can close."], "structure": {"cell": {"a": 10.91, "b": 6.352, "c": 6.043}, "sites": [["Cu", "8b", 0.1614, 0.1637, 0], ["Si", "4a", 0, 0.3309, 0.4711], ["S", "4a", 0, 0.3449, 0.8428], ["S", "8b", 0.1616, 0.1771, 0.3749]], "relaxed_in": "r²SCAN", "starting_structure": "a calculated one from the Materials Project"}, "values": {"net_doping_per_cm3": [1e+18, 1e+19, 1e+20, 1e+21], "seebeck_coefficient_microvolt_per_K": {"300 K": [-547, -351, -169, -51], "600 K": [-646, -448, -256, -98], "900 K": [-703, -506, -310, -134]}, "seebeck_coefficient_with_scattering_by_density_of_states_microvolt_per_K": {"300 K": [-482, -288, -117, -7], "600 K": [-578, -380, -189, -31], "900 K": [-632, -434, -239, -63]}, "seebeck_coefficient_by_axis_microvolt_per_K": {"a": {"300 K": [-545, -348, -165, -47], "600 K": [-638, -440, -247, -84], "900 K": [-689, -492, -296, -115]}, "b": {"300 K": [-542, -345, -161, -42], "600 K": [-633, -435, -242, -83], "900 K": [-686, -489, -293, -116]}, "c": {"300 K": [-554, -357, -177, -58], "600 K": [-660, -462, -270, -112], "900 K": [-722, -524, -328, -153]}}, "conductivity_over_relaxation_time_1e18_per_ohm_m_s": {"300 K": [0.044, 0.44, 4.3, 33], "600 K": [0.039, 0.38, 3.7, 29], "900 K": [0.032, 0.31, 3.1, 25]}, "conductivity_over_relaxation_time_by_axis_1e18_per_ohm_m_s": {"a": {"300 K": [0.044, 0.44, 4.2, 30], "600 K": [0.037, 0.37, 3.5, 26], "900 K": [0.029, 0.29, 2.8, 21]}, "b": {"300 K": [0.037, 0.37, 3.5, 23], "600 K": [0.03, 0.3, 2.8, 20], "900 K": [0.023, 0.23, 2.2, 16]}, "c": {"300 K": [0.052, 0.52, 5.1, 47], "600 K": [0.049, 0.49, 4.8, 43], "900 K": [0.043, 0.43, 4.3, 38]}}, "undoped_seebeck_coefficient_microvolt_per_K": {"900 K": -230}, "undoped_seebeck_coefficient_with_scattering_by_density_of_states_microvolt_per_K": {"900 K": -174}, "undoped_seebeck_coefficient_by_axis_microvolt_per_K": {"a": {"900 K": -106}, "b": {"900 K": -132}, "c": {"900 K": -397}}, "undoped_conductivity_over_relaxation_time_1e18_per_ohm_m_s": {"900 K": 0.00088}, "undoped_conductivity_over_relaxation_time_by_axis_1e18_per_ohm_m_s": {"a": {"900 K": 0.00089}, "b": {"900 K": 0.00069}, "c": {"900 K": 0.0011}}, "undoped_carriers_of_each_sign_per_cm3": {"900 K": 1.7e+16}, "fermi_level_above_the_conduction_band_bottom_eV": {"300 K": [-0.1, -0.03, 0.04, 0.2], "600 K": [-0.26, -0.14, -0.01, 0.18], "900 K": [-0.45, -0.27, -0.08, 0.14]}, "conductivity_mass_in_electron_masses": {"300 K": [0.64, 0.64, 0.66, 0.84], "600 K": [0.73, 0.73, 0.75, 0.96], "900 K": [0.89, 0.89, 0.92, 1.1]}, "seebeck_mass_in_electron_masses": {"300 K": [1.5, 1.5, 1.6, 1.7], "600 K": [1.6, 1.6, 1.6, 1.7], "900 K": [1.7, 1.7, 1.7, 1.7]}, "highest_power_factor_over_relaxation_time_1e10_W_per_m_K2_s": {"300 K": 13, "600 K": 32, "900 K": 47}, "doping_at_that_power_factor_per_cm3": {"300 K": 2e+20, "600 K": 4e+20, "900 K": 6e+20}, "seebeck_coefficient_at_that_power_factor_microvolt_per_K": {"300 K": -131, "600 K": -148, "900 K": -166}, "gap_of_these_bands_eV": 1.52}, "ground_state": {"method": "r²SCAN", "program": "dft", "energy_above_hull_meV_per_atom": 8, "magnetic_order": "none"}, "notes_on_the_results": {"notes": ["The bands have a gap of 1.52 eV, against a gap of 1.54 eV without spin–orbit coupling.", "Within 0.3 eV of their bottom, the conduction bands have minima at a point near k = (1, 0.31, 0.3) (4 valleys) and at Γ (one valley, 0.19 eV higher). Here k is in the reciprocal axes of the conventional cell. Valleys with a barrier of under 15 meV between them count as one.", "The undoped values hang on the gap, and the coefficient above all on the assumption that electrons and holes have the same relaxation time. At 900 K they hold only for a perfect crystal, since a real one's defects can outnumber so few carriers. At 300 and 600 K the gap is too wide for the sums to give them."]}, "run_times": {"this_property": ["r²SCAN+SOC single point with band energies, 3 runs (12 atoms, 48 k-points): from 29 s (bands at 40 k-points) to 2.3 min (bands at 75 k-points) on 16 vCPUs (AMD EPYC), summing to 4.0 min.", "BoltzTraP2, band interpolation and Boltzmann transport (12 atoms, 18 bands, 222 irreducible k-points): 6 s on 4 vCPUs (AMD EPYC).", "BoltzTraP2, band interpolation and search for valleys (12 atoms, 18 bands, 222 irreducible k-points): 3 s on 4 vCPUs (AMD EPYC).", "Together these used 64 vCPU-minutes."]}}